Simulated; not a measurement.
{"formula": "C8H11Br3Ti", "space_group": "P-1", "property": "spin–orbit splittings at the band edges", "method": {"name": "r²SCAN with spin–orbit coupling", "program": "dft", "known_error": "In our tests on 11 semiconductors with no atom heavier than tellurium, r²SCAN's split-off energies were typically 5% under the measured ones (in Carrier and Wei, arXiv:cond-mat/0403409), while its gaps are usually too narrow, and its spin splittings have had only one test against measurement (Sakano et al., arXiv:1205.3005)."}, "notes": ["The bands, and so the gap, were made self-consistent with spin–orbit coupling, with no atom moved.", "The crystal has an inversion, which with time reversal keeps every level twofold, so no band's spins are split.", "Coordinates of k are in the reciprocal axes of the conventional cell.", "The remaining notes are on the crystal's structure and ground state.", "In a crystal of molecules, the gap in r²SCAN+rVV10 was typically 35 to 45% narrower than by G₀W₀ in our tests."], "structure": {"cell": {"a": 6.742, "b": 8.427, "c": 10.985, "alpha": 93.53, "beta": 95, "gamma": 113.28}, "sites": [["Ti", "2i", 0.0486, 0.1962, 0.2169], ["C", "2i", 0.1894, 0.5219, 0.7393], ["C", "2i", 0.2341, 0.7073, 0.7739], ["C", "2i", 0.2492, 0.7867, 0.8939], ["C", "2i", 0.2727, 0.8384, 0.6919], ["C", "2i", 0.2913, 0.8157, 0.5587], ["C", "2i", 0.2941, 0.9642, 0.8863], ["C", "2i", 0.3112, 0.9977, 0.7618], ["C", "2i", 0.3735, 0.1707, 0.715], ["H", "2i", 0.0647, 0.4648, 0.6604], ["H", "2i", 0.138, 0.445, 0.8159], ["H", "2i", 0.2043, 0.6806, 0.5203], ["H", "2i", 0.2252, 0.7207, 0.976], ["H", "2i", 0.2303, 0.8959, 0.5056], ["H", "2i", 0.2735, 0.1665, 0.6302], ["H", "2i", 0.3086, 0.0587, 0.9615], ["H", "2i", 0.3375, 0.5119, 0.7135], ["H", "2i", 0.3608, 0.2643, 0.7835], ["H", "2i", 0.4629, 0.8534, 0.5467], ["H", "2i", 0.4573, 0.7812, 0.3045], ["Br", "2i", 0.1455, 0.9518, 0.2061], ["Br", "2i", 0.2416, 0.3513, 0.4104], ["Br", "2i", 0.2592, 0.3781, 0.0749]], "relaxed_in": "r²SCAN+rVV10", "starting_structure": "a measured one from the Crystallography Open Database"}, "values": {"r²SCAN_gap_without_the_coupling_eV": 2.39, "r²SCAN_gap_with_the_coupling_eV": 2.39, "valence_top_at": "zone-boundary point k = (0, 0.5, −0.5)", "conduction_bottom_at": "near k = (−0.54, 0.25, 0.46)", "valence_spin_splitting_meV": 0, "valence_spin_splitting_coefficient_α_eV_Å": 0, "conduction_spin_splitting_meV": 0, "conduction_spin_splitting_coefficient_α_eV_Å": 0}, "ground_state": {"method": "r²SCAN+rVV10", "program": "dft", "energy_above_hull_meV_per_atom": 53, "magnetic_order": "none"}, "notes_on_the_results": {"notes": ["Without the coupling, neither edge is a threefold level that lies clear of the other bands, so no split-off energy is given."]}, "run_times": {"this_property": ["r²SCAN single point, 2 runs (46 atoms): 7 s (24 k-points) and 13 s (80 k-points) on 16 vCPUs (AMD EPYC).", "r²SCAN single point with band energies, 2 runs (46 atoms, 24 k-points): 12 s (bands at 31 k-points) and 22 s (bands at 77 k-points) on 16 vCPUs (AMD EPYC).", "r²SCAN+SOC single point with band energies (46 atoms, 24 k-points, with a search for the band edges over many further k-points): 24 s on 16 vCPUs (AMD EPYC).", "Together these used 21 vCPU-minutes."]}}